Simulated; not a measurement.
{"material": "anatase TiO₂ with 1 Pb for Ti and 1 O vacancy in 16 formula units, in the lowest arrangement found, stress-free", "wanted": "its permittivity, soft modes and gap, as a capacitor's dielectric", "series": ["anatase TiO₂ with 1 M for Ti and 1 O vacancy in 16 formula units, in the lowest arrangement found, stress-free: M changes", "anatase TiO₂ with n times 1 Pb for Ti and 1 O vacancy, in the lowest arrangement found, stress-free: the share changes", "anatase TiO₂ with 1 Pb for Ti in 16 formula units, made neutral, in the lowest arrangement found, stress-free: what makes it neutral changes"], "method": "Plane-wave PAW DFT in VASP 6.6.1 (a patched build, r10), at 0 K and without spin, in a neutral periodic cell, Ti₁₅PbO₃₁. It has a cutoff of 600 eV, mostly the GW potentials, a correction for Pulay stress, and 4 k-points, moved a quarter of a step off Γ. The learned potential PET-MAD relaxed all 9 distinct arrangements of the added and missing atoms. It then searched for distortions from 196 shaken starts, and PBEsol relaxed its lowest minimum. The arrangements had two searches, of which the second and longer favoured symmetric ones, and replaced the first only if PBEsol put it 3 meV per formula unit lower. Each functional relaxed the atoms and the lattice itself, and went on downhill wherever a vibration at Γ was unstable, alone or with a strain, whose stiffness was taken from the learned potential. So only distortions with this cell's period were tried. Force constants are by central differences: along all 138 directions in PBEsol, and along the soft and polar ones (25 in r²SCAN+rVV10 and 32 in the LDA) in the others, with PBEsol's between the rest. Optical permittivities and Born charges are by perturbation theory, which VASP doesn't have for meta-GGAs. So each permittivity that is labelled r²SCAN+rVV10 has that functional's structure and forces, but PBEsol's optical part and Born charges on that structure. For fields of 1 MV/cm, the atoms are relaxed at fixed strain under the field's forces on their zero-field Born charges, with the symmetry that the field leaves. Gaps are on a finer mesh through Γ. A hybrid's is for the r²SCAN+rVV10 structure, as PBEsol's gap there plus the hybrid's change from it on a coarse mesh. The dielectric-dependent hybrid is PBE0 with its share of exact exchange set to 1 over PBEsol's mean optical permittivity there.", "definitions": "Permittivities are relative and at fixed strain, for one domain with classical ions at 0 K, and have no part from moving walls, hopping defects or carriers. a, b and c are the conventional axes of the ideal anatase structure, as this cell deforms them. Where it shears them, values along a, b and c are along the three perpendicular directions that lie nearest to them. A mean is a third of the trace. A numerical range is for every force constant being 0.1 eV/Å² stiffer or softer, and a permittivity is given as over a value where a direction that carries a dipole is too flat to resolve. The permittivity between two fields is the change in electric displacement over the change in field, each applied to the relaxed cell. An axis's soft mode is the lowest transverse vibration that gives at least a tenth of the ions' permittivity along it, or else the one that gives most. Where several give about a tenth, a slight change in the forces can change which that is. A negative frequency is an imaginary one. A polar distortion is one that allows a polarisation which the ions on their ideal sites wouldn't, and may be only a dopant's off-centring. Shifts are from the nearest ideal sites, less the anions' mean shift. Their polarisation has no part from the electrons, and includes that of the atoms that move around a dopant or vacancy, which isn't ferroelectricity. Space groups hold within 0.012 Å, and coordinations are Hoppe's effective ones. A cell's framework is the bonds of the cations on Ti's sites, up to 1.3 times each one's mean length. The cell counts as its phase while it keeps most of the ideal framework's bonds, gains few others, and keeps roughly its shape, so it may be tilted, distorted, or rebuilt around a dopant.", "known_errors": ["Against measurements, where the first method is judged by marks that were set beforehand. In these checks alone, a cell with any polar distortion counts as having a 1/ε of 0, since none of the measured crystals is ferroelectric.", "1/ε of rutile, anatase, SnO₂ and GeO₂ at room temperature, in r²SCAN+rVV10, PBEsol and the LDA: 7 values are off by a mean 27%, 31% and 21%, or with signs −23%, −31% and −19% (mark 20%). That misses.", "1/ε of rutile, titanates and BaZrO₃ under 50 K, in r²SCAN+rVV10, PBEsol and the LDA: 6 values are off by a mean 32%, 49% and 31%, or with signs −27%, −49% and −2.7% (mark 20%). That misses.", "1/ε between undoped oxides or their axes, in r²SCAN+rVV10, PBEsol and the LDA: 20 changes are off by 23%, 24% and 26% of their mean size (mark 50%); the sign is right in 20, 20 and 20 of 20 (mark 80%). That passes. Scored again afterwards, with each polar cell's own permittivity: 20 changes are off by 24%, 26% and 26% of their mean size; the sign is right in 20, 19 and 20 of 20.", "1/ε with doping or alloying, in rutile, perovskites and MgO, where Al in rutile has only a sign, in r²SCAN+rVV10, PBEsol and the LDA: 7 changes are off by 132%, 122% and 136% of their mean size (mark 50%); the sign is right in 8, 5 and 7 of 10 (mark 80%). That misses. Scored again afterwards, with each polar cell's own permittivity: 7 changes are off by 62%, 72% and 63% of their mean size; the sign is right in 8, 6 and 7 of 10.", "SrTiO₃'s permittivity between ±1 MV/cm at room temperature, from a fit that is probably extrapolated, and which of two directions in rutile a field lowers more, in r²SCAN+rVV10, PBEsol and the LDA: 1 value is off by 39%, 54% and 17%, or with signs 39%, 54% and 17% (mark 30%); the sign is right in 1, 1 and 1 of 1 (mark 100%). That misses.", "Undoped oxides' soft modes at room temperature, in r²SCAN+rVV10, PBEsol and the LDA: 11 values are off by a mean 17%, 27% and 15%, or with signs −14%, −27% and −9% (mark 15%). That misses.", "Undoped oxides' lattice constants at room temperature, in r²SCAN+rVV10, PBEsol and the LDA: 12 values are off by a mean 0.2%, 0.3% and 1.2%, or with signs −0.2%, −0.3% and −1.2% (mark 0.5%). That passes.", "Undoped oxides' optical permittivity, which for the first method is PBEsol's on its structure, in r²SCAN+rVV10, PBEsol and the LDA: 7 values are off by a mean 15%, 16% and 15%, or with signs 15%, 16% and 15% (mark 10%). That misses.", "Undoped oxides' gaps, mostly optical ones, in HSE06, the dielectric-dependent hybrid, r²SCAN+rVV10, PBEsol and the LDA: 18 values are off by a mean 8%, 6%, 29%, 42% and 40%, or with signs −2.6%, 3.0%, −29%, −42% and −40% (mark 10%); 11 changes are off by 38%, 20%, 38%, 48% and 43% of their mean size (mark 50%); the sign is right in 10, 11, 10, 9 and 10 of 11 (mark 80%). That passes.", "A ferroelectric cell's permittivity is that of one frozen domain. So a dopant or strain that makes it more polar can lower it here, and yet raise it at room temperature, by bringing the Curie point nearer. No such permittivity has a check against measurements.", "A finer k-mesh moved a soft mode's force constant by up to 0.1 eV/Å² in rutile, anatase and SrTiO₃, which is about 3% of a permittivity of 100, and 30% of one of 1,000. Equivalent axes can differ by as much. Four cases were repeated whole on finer meshes, which moved their gaps by under 1%.", "In the first 63 repeats in Quantum ESPRESSO, with other potentials, PBEsol's 1/ε differed by a median 3%. Soft crystals differed more: KTaO₃'s permittivity was about 330 here and 2,500 there, and BaO's 109 and 75.", "A doped cell is one arrangement, and not an average over them. So the arrangement, and the cell's shape, can decide the sign of a change, and of a trend with the share.", "The learned potential slightly favours polar forms. Of the first 135 cells that were searched again from another seed, two ended lower, by 1 and 4 meV per formula unit. "], "doubts": ["Some of these results are doubtful; see the notes after them."], "optical_permittivity_along_a_b_c": {"LDA": [6.82, 6.67, 6.24]}, "its_share_of_the_ions'_permittivity": {"r²SCAN+rVV10": [0.3, 0.13, 0.28], "LDA": [0.19, 0.24, 0.36]}, "gap_eV": {"r²SCAN+rVV10": 2.33, "LDA": 1.88, "HSE06": 3.24, "dielectric-dependent hybrid": 3.19}, "dielectric-dependent_hybrid's_share_of_exact_exchange": 0.153, "space_group": {"r²SCAN+rVV10": "Pm, whose arrangement is itself polar", "PBEsol": "Pm, whose arrangement is itself polar", "LDA": "Pm, whose arrangement is itself polar"}, "a_b_c_A": {"r²SCAN+rVV10": [3.786, 3.774, 9.64], "LDA": [3.754, 3.733, 9.583]}, "angles_deg": {"r²SCAN+rVV10": [89.0, 90.0, 90.0], "LDA": [89.1, 90.0, 90.0]}, "volume_per_formula_unit_A3": {"r²SCAN+rVV10": 34.43, "LDA": 33.57}, "polarisation_of_the_ions'_shifts_by_formal_charges_uC_per_cm2": {"r²SCAN+rVV10": 10.6, "LDA": 10.5}, "what_explains_them_in_r²SCAN+rVV10": {"by_element": {"Ti": {"shortest_bond_A": 1.754, "coordination": 5.7, "largest_shift_A": 0.41}, "Pb": {"shortest_bond_A": 2.228, "coordination": 4.1, "largest_shift_A": 0.98}, "O": {"largest_shift_A": 0.31}}, "framework's_bonds": {"ideal": 93, "lost": 0, "new": 0}, "cations_on_the_sites_beside_each_anion_vacancy": ["Pb Ti Ti"], "valence_edge": {"elements'_shares": {"O": 0.74, "Pb": 0.2, "Ti": 0.06}}, "conduction_edge": {"elements'_shares": {"Ti": 0.97}}}, "changes": {"from": "anatase TiO₂, stress-free", "the permittivity between fields of ±1 MV/cm along the most polarisable axis": {"r²SCAN+rVV10": 11.5, "LDA": 8.6, "methods_agree_on_the_sign": "yes"}, "the gap, in eV": {"r²SCAN+rVV10": -0.22, "LDA": -0.23, "HSE06": -0.45, "dielectric-dependent hybrid": -0.31, "methods_agree_on_the_sign": "yes"}}, "r²SCAN+rVV10_structure": {"cell_A": [[7.572, 0.0, 0.0], [0.0, 7.548, 0.068], [0.0, 0.084, 9.639]], "fractional_positions": {"Ti": "0.9903 0.9928 0.0085; 0.2500 0.3009 0.4999; 0.9998 0.2391 0.2513; 0.2500 0.0100 0.7838; 0.0006 0.4920 0.9962; 0.9999 0.7300 0.2477; 0.2500 0.5294 0.7483; 0.5097 0.9928 0.0085; 0.7500 0.2509 0.5015; 0.5002 0.2391 0.2513; 0.7500 0.9956 0.7494; 0.4994 0.4920 0.9962; 0.7500 0.7485 0.4945; 0.5001 0.7300 0.2477; 0.7500 0.4975 0.7488", "Pb": "0.2500 0.8746 0.4853", "O": "0.9949 0.9923 0.2091; 0.2500 0.2300 0.6861; 0.0034 0.2481 0.4591; 0.2500 0.0110 0.9721; 0.9922 0.2445 0.0441; 0.2500 0.2402 0.2944; 0.9976 0.0030 0.7994; 0.0037 0.4875 0.2041; 0.2500 0.7685 0.7345; 0.9894 0.7479 0.4464; 0.2500 0.4898 0.9552; 0.2500 0.5240 0.5478; 0.0007 0.7426 0.0382; 0.2500 0.7473 0.2726; 0.0022 0.4943 0.7899; 0.5051 0.9923 0.2091; 0.7500 0.2463 0.7078; 0.4966 0.2481 0.4591; 0.7500 0.9914 0.9615; 0.7500 0.9993 0.5451; 0.5078 0.2445 0.0441; 0.7500 0.2441 0.2973; 0.5024 0.0030 0.7994; 0.4963 0.4875 0.2041; 0.7500 0.7470 0.7061; 0.5106 0.7479 0.4464; 0.7500 0.4965 0.9531; 0.7500 0.4974 0.5431; 0.4993 0.7426 0.0382; 0.7500 0.7319 0.2819; 0.4978 0.4943 0.7899"}}, "notes_on_the_results": {"doubts": ["In PBEsol a vibration that carries a dipole is so soft that the static permittivity along a (the most polarisable axis in PBEsol) is uncertain by more than 20%.", "The functionals differ more than twofold on the static permittivity along a (the most polarisable axis in PBEsol).", "In r²SCAN+rVV10 and PBEsol the cell is polar, so its permittivity may be a frozen ferroelectric's, and far from that at room temperature."]}, "run_times": ["a search with the learned potential PET-MAD (47 atoms): 346 s on 16 vCPUs (AMD EPYC).", "a search with the learned potential PET-MAD (47 atoms): 704 s on 32 vCPUs (AMD EPYC).", "PBEsol relaxation in VASP, 2 runs (47 atoms): 438 to 707 s each on 32 vCPUs (AMD EPYC).", "PBEsol forces on displaced atoms in VASP, 7 runs (47 atoms): 1,218 to 2,655 s each on 32 vCPUs (AMD EPYC, Intel Xeon).", "r²SCAN+rVV10 relaxation in VASP (47 atoms): 1,645 s on 32 vCPUs (AMD EPYC).", "PBEsol permittivity and Born charges by perturbation theory in VASP, 2 runs (47 atoms): 1,843 to 2,586 s each on 32 vCPUs (AMD EPYC, Intel Xeon).", "r²SCAN+rVV10 forces on displaced atoms in VASP, 6 runs (47 atoms): 775 to 1,653 s each on 32 vCPUs (AMD EPYC, Intel Xeon).", "forces on displaced atoms in VASP, with no result as it passed its time limit: 9,004 s on 32 vCPUs (Intel Xeon).", "r²SCAN+rVV10 relaxation under constant forces in VASP, 2 runs (47 atoms): 1,472 to 1,497 s each on 32 vCPUs (AMD EPYC).", "r²SCAN+rVV10 levels on a fine mesh in VASP (47 atoms): 1,572 s on 32 vCPUs (AMD EPYC).", "PBEsol relaxation under constant forces in VASP (47 atoms): 437 s on 32 vCPUs (Intel Xeon).", "PBEsol levels on a fine mesh in VASP, 2 runs (47 atoms): 614 to 940 s each on 32 vCPUs (AMD EPYC, Intel Xeon).", "LDA relaxation in VASP (47 atoms): 336 s on 32 vCPUs (Intel Xeon).", "LDA forces on displaced atoms in VASP, 5 runs (47 atoms): 147 to 2,212 s each on 32 vCPUs (AMD EPYC, Intel Xeon).", "LDA permittivity and Born charges by perturbation theory in VASP (47 atoms): 2,119 s on 32 vCPUs (AMD EPYC).", "LDA relaxation under constant forces in VASP (47 atoms): 764 s on 32 vCPUs (AMD EPYC).", "LDA levels on a fine mesh in VASP (47 atoms): 817 s on 32 vCPUs (Intel Xeon).", "HSE06 single point in VASP (47 atoms): 1,305 s on 32 vCPUs (AMD EPYC).", "dielectric-dependent hybrid single point in VASP (47 atoms): 1,280 s on 32 vCPUs (AMD EPYC)."]}